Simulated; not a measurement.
{"material": "R-3m Sb(0001) on Fm-3m NiSi₂(111)", "family": "joints between two conductors", "design": {"substrate": "NiSi2", "film": "Sb", "fit": 1}, "method": "One abrupt interface between two stoichiometric slabs in vacuum, at 0 K, with the film strained to the substrate. Indices are on the axes of each space group's standard setting. Each crystal was relaxed beforehand in r²SCAN+rVV10 in VASP. The learned potential PET-MAD ranked its faces and endings, and with D3 chose the arrangement, and but for magnetic metals and some other magnets set the film's thinning and inner displacements and each slab's far face, which DFT holds as they are. r²SCAN+rVV10 in our DFT code (PAW, 480 eV, dipole correction) relaxed up to 6 Å on each side of the interface, and the same atoms of each slab alone, for up to three pairs of endings. The values are those of the pair with the highest work of separation less the cost of its two cuts, which is the potential's less what the bare slabs gain in DFT.", "check_against_measurements": {"summary": "The works were compared with published values for 30 pairs. The 6 pairs of solid elements, whose values rest on estimated surface energies, were 0.27 J/m² off (root mean square), but the 24 of a metal on a carbide, nitride or boride, mostly measured as liquid drops and then raised by 28% (the median by which the solid metals' calculated surface energies exceed their liquids' measured surface tensions), were 1.3 J/m² too high on average, and their differences hardly beat predicting none (1.15 against 1.26 J/m²). The work functions of 41 faces, nearly all of elements, were 0.31 eV off, and 0.11 eV too low on average. Works between other compounds, and the distance, are unchecked. About a fifth of the library was added after this comparison: most of its magnets, ordered alloys and semimetals, every crystal of over 24 atoms, and those with Pr, Nd or a noble gas.", "properties": {"work of separation": {"bar": "missed, with an error in a change of 1.18 J/m², against a bar of 0.45 and 1.44 for predicting no change", "least_change_taken_as_resolved": "1.45 J/m²"}, "contact potential": {"bar": "missed, with an error in a change of 0.41 eV, against a bar of 0.30 and 0.82 for predicting no change", "least_change_taken_as_resolved": "0.45 eV"}}}, "warnings": ["Nothing tests how far the two crystals would react in time, or whether this interface could be grown. Other faces, endings or oxygen contents can give very different values."], "caution": "Some of these results are doubtful; see the notes after them.", "substrate": {"formula": "NiSi2", "space_group": "Fm-3m", "lattice_lengths_A": [5.375, 5.375, 5.375], "face": "(111)", "cells_in_the_ending": 1, "outer_planes_before_relaxing": "Si, Ni at 0.8 Å, Si at 1.6 Å", "on_the_relaxed_bare_face": "each element's outermost atom lies at a depth of 0.0 Å for Si and 0.7 Å for Ni", "bare_work_function_eV": 4.66}, "film": {"formula": "Sb", "space_group": "R-3m", "lattice_lengths_A": [4.33, 4.33, 11.337], "face": "(0001)", "cells_in_the_ending": 1, "outer_planes_before_relaxing": "Sb, Sb at 1.5 Å", "note": "The lattice lengths are the unstrained crystal's, and the bare levels the strained film's.", "bare_work_function_eV": 4.41}, "fit": "3 cells of Sb(0001) on 4 of NiSi₂(111), with [1-100] along [10-1], in 50.0 Å² and 72 atoms; the film is strained by +1.4% and +1.4% in the plane and −1.8% along its normal", "values": {"work_of_separation_J_per_m2": 0.68, "shortest_distance_across_A": 2.66, "contact_potential_eV": -0.25}, "standard_errors": {}, "definitions": {"work_of_separation_J_per_m2": "The energy to part the interface into two relaxed slabs, with the film still strained.", "shortest_distance_across_A": "The shortest distance between an atom of the substrate and one of the film.", "contact_potential_eV": "The film's work function less the substrate's, on the bare faces that join."}, "search": ["the learned potential PET-MAD, with D3's dispersion, relaxed 32 placings, and has a work of separation of 0.86 J/m² for this one", "NiSi₂ ends, before relaxing and in one cell of its face, in Si, Ni at 0.8 Å, Si at 1.6 Å", "Sb ends, before relaxing and in one cell of its face, in Sb, Sb at 1.5 Å"], "other_endings": [], "bonding": "shortest distance across 2.66 Å (Sb–Si, the film's atom first); contacts within 1.17 times their covalent radii and 0.7 Å of both atoms' shortest: Sb–Si 2.0 per nm² at 2.66 Å, Sb–Ni 2.0 per nm² at 2.76 Å", "structure": {"cell_A": [[7.601, 0.0, 0.0], [-3.8, 6.582, 0.0], [0.0, 0.0, 40.32]], "symbols": "Si Ni Si Si Ni Si Si Ni Si Si Ni Si Si Ni Si Si Ni Si Si Ni Si Si Ni Si Si Ni Si Si Ni Si Si Ni Si Si Ni Si Si Ni Si Si Ni Si Si Ni Si Si Ni Si Sb Sb Sb Sb Sb Sb Sb Sb Sb Sb Sb Sb Sb Sb Sb Sb Sb Sb Sb Sb Sb Sb Sb Sb", "substrate_atoms": 48, "positions_from_the_learned_potential_A": [[-0.0, 2.2, 7.34], [7.6, 0.0, 8.1], [1.9, 1.1, 8.82], [7.6, 0.0, 10.39], [1.9, 1.1, 11.18], [-0.0, 2.2, 11.93], [1.9, 1.1, 13.49], [0.0, 2.2, 14.25], [0.0, 0.0, 15.01], [0.0, 2.22, 16.62], [0.01, 0.03, 17.27], [1.94, 1.03, 18.15], [-1.9, 5.49, 7.34], [5.7, 3.3, 8.1], [-0.0, 4.39, 8.82], [5.7, 3.29, 10.39], [-0.0, 4.39, 11.18], [-1.9, 5.49, 11.93], [0.0, 4.39, 13.49], [-1.9, 5.49, 14.24], [5.7, 3.29, 15.01], [-1.9, 5.49, 16.57], [5.67, 3.29, 17.27], [-0.07, 4.39, 18.15], [3.8, 2.2, 7.34], [3.8, 0.0, 8.1], [5.7, 1.1, 8.82], [3.8, 0.0, 10.39], [5.7, 1.1, 11.18], [3.8, 2.2, 11.93], [5.7, 1.1, 13.49], [3.8, 2.19, 14.25], [0.0, 6.58, 15.01], [3.78, 2.18, 16.62], [0.03, 6.55, 17.26], [5.7, 1.1, 18.04], [1.9, 5.49, 7.34], [1.9, 3.3, 8.1], [3.8, 4.39, 8.82], [1.9, 3.29, 10.39], [3.8, 4.39, 11.18], [1.9, 5.49, 11.93], [3.8, 4.39, 13.49], [1.9, 5.48, 14.25], [1.9, 3.29, 15.03], [1.92, 5.46, 16.62], [1.9, 3.28, 17.31], [3.84, 4.45, 18.15], [0.64, 1.13, 32.98], [5.71, 1.13, 31.51], [3.17, 5.52, 29.21], [0.64, 5.52, 27.74], [5.7, 1.14, 25.52], [3.18, 5.57, 24.02], [0.67, 1.1, 21.94], [5.7, 1.13, 20.63], [4.44, 3.33, 32.98], [1.91, 3.33, 31.51], [3.17, 1.14, 29.21], [0.64, 1.14, 27.74], [1.9, 3.33, 25.52], [3.2, 1.1, 24.02], [4.45, 3.37, 21.95], [1.9, 3.32, 20.06], [0.64, 5.52, 32.98], [-1.9, 5.52, 31.51], [-0.63, 3.33, 29.21], [4.44, 3.33, 27.74], [-1.9, 5.52, 25.52], [-0.69, 3.32, 24.02], [0.6, 5.51, 21.94], [-1.9, 5.53, 20.38]], "relaxed_positions_A": [[-0.0, 2.2, 7.34], [7.6, 0.0, 8.1], [1.9, 1.1, 8.82], [7.6, 0.0, 10.39], [1.9, 1.1, 11.18], [-0.0, 2.2, 11.93], [1.9, 1.1, 13.5], [-0.0, 2.2, 14.26], [0.0, 0.0, 15.05], [0.0, 2.2, 16.65], [0.01, 0.01, 17.3], [1.93, 1.06, 18.14], [-1.9, 5.49, 7.34], [5.7, 3.3, 8.1], [-0.0, 4.39, 8.82], [5.7, 3.29, 10.39], [-0.0, 4.39, 11.18], [-1.9, 5.49, 11.93], [0.0, 4.39, 13.5], [-1.9, 5.49, 14.25], [5.69, 3.29, 15.05], [-1.89, 5.48, 16.61], [5.68, 3.29, 17.3], [-0.04, 4.39, 18.14], [3.8, 2.2, 7.34], [3.8, 0.0, 8.1], [5.7, 1.1, 8.82], [3.8, 0.0, 10.39], [5.7, 1.1, 11.18], [3.8, 2.2, 11.93], [5.7, 1.1, 13.5], [3.8, 2.19, 14.25], [0.0, 6.58, 15.05], [3.8, 2.18, 16.64], [0.02, 6.57, 17.3], [5.71, 1.1, 18.07], [1.9, 5.49, 7.34], [1.9, 3.3, 8.1], [3.8, 4.39, 8.82], [1.9, 3.29, 10.39], [3.8, 4.39, 11.18], [1.9, 5.49, 11.93], [3.8, 4.39, 13.5], [1.9, 5.48, 14.25], [1.9, 3.29, 15.04], [1.92, 5.48, 16.64], [1.9, 3.29, 17.29], [3.82, 4.42, 18.13], [0.65, 1.13, 33.13], [5.71, 1.13, 31.65], [3.18, 5.52, 29.35], [0.65, 5.52, 27.89], [5.71, 1.13, 25.67], [3.19, 5.55, 24.16], [0.69, 1.09, 22.0], [5.71, 1.13, 20.73], [4.45, 3.32, 33.13], [1.91, 3.32, 31.65], [3.18, 1.13, 29.35], [0.65, 1.13, 27.89], [1.91, 3.32, 25.67], [3.2, 1.11, 24.16], [4.45, 3.37, 22.0], [1.9, 3.32, 20.05], [0.65, 5.51, 33.13], [-1.89, 5.52, 31.65], [-0.62, 3.32, 29.35], [4.45, 3.32, 27.89], [-1.89, 5.52, 25.67], [-0.66, 3.32, 24.15], [0.6, 5.49, 22.0], [-1.88, 5.51, 20.47]], "largest_force_eV_per_A": 0.017}, "notes_on_the_results": {"warnings": ["Sb has few states at its Fermi level, which its faces, strain or doping can therefore move, and it's calculated without spin–orbit coupling."]}, "run_times": ["structure search with the learned potential PET-MAD and D3 (72 atoms): 101 s on 16 vCPUs (Intel Xeon).", "r²SCAN+rVV10 relaxation of a slab in our DFT code, 3 runs (24 to 72 atoms): 43 to 271 s each on 16 vCPUs (AMD EPYC).", "r²SCAN+rVV10 single point of a slab in our DFT code, 3 runs (24 to 72 atoms): 110 to 420 s each on 16 vCPUs (AMD EPYC)."]}